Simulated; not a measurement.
{"formula": "HfRh", "space_group": "Pm-3m", "property": "relaxed structure and ground state", "method": {"name": "AM05", "program": "VASP 6.6.1", "in_general": "The crystal is relaxed with density functional theory in VASP, a plane-wave PAW code, using AM05, a GGA functional, with spin. DFT starts from a learned potential's guess (PET-MAD or PET-OMat) where that lies near the starting structure, and from the starting structure too where the guess goes far. A few collinear magnetic orders are tried wherever a moment survives, and the relaxation keeps the starting symmetry unless such an order lowers it. All this is at 0 K, for perfectly ordered crystals, without zero-point energy, spin–orbit coupling, a Hubbard U or long-range dispersion forces. VASP gives the energies, forces and stresses, and our own optimiser moves the atoms and the cell, with the stress corrected for the finite cutoff."}, "structure": {"cell": {"a": 3.226}, "sites": [["Hf", "1a", 0, 0, 0], ["Rh", "1b", 0.5, 0.5, 0.5]], "relaxed_in": "AM05", "starting_structure": "a measured one from the Crystallography Open Database", "before_relaxation": {"space_group": "Pm-3m", "cell": {"a": 3.227}, "sites": [["Hf", "1a", 0, 0, 0], ["Rh", "1b", 0.5, 0.5, 0.5]]}}, "values": {"volume_Å3_per_atom": 16.79, "density_g_per_cm3": 13.92, "formation_energy_eV_per_atom": -0.817, "band_gap_eV": 0.0, "magnetic_order": "none"}, "measured": ["Measured at an unlisted temperature: a = 3.227 Å (Zeitschrift für Metallkunde 55, 704, 1964; COD 1522742). The relaxed volume is 0.1% smaller."], "notes_on_the_results": {"notes": ["Relaxed HfRh: space group Pm-3m, 2 atoms in the primitive cell, 16.79 Å³ per atom, 13.92 g/cm³", "Neighbours: Hf has 8 Rh at 2.79 Å and 6 Hf at 3.23 Å. Rh has 8 Hf at 2.79 Å and 6 Rh at 3.23 Å.", "Formation energy: −0.817 eV per atom, from hcp Hf (space group P6_3/mmc) and fcc Rh (space group Fm-3m).", "Magnetism: no moments. No lower state came from starting with parallel or opposed spins.", "Band gap (AM05): none, so it is a metal. The density of states at the Fermi level, averaged over about 0.1 eV, is 0.92 per eV per atom."]}, "run_times": {"this_calculation": ["VASP, AM05 single point, 9 runs (light settings): from 6 s (2 atoms, 1,372 k-points) to 52 s (4 atoms, 686 k-points, spin-polarised) on 16 vCPUs, summing to 3.1 min.", "The learned potential PET-OMat, finite-difference Hessian to precondition DFT's relaxation, 2 runs (2 atoms): 8 s each on 4 vCPUs (AMD EPYC).", "VASP, AM05 relaxation, 2 runs (2 atoms, 3 steps): 16 s (1,372 k-points) and 29 s (3,456 k-points) on 16 vCPUs.", "VASP, AM05 single point with band energies (2 atoms, 1,372 k-points, bands at 140 k-points): 14 s on 16 vCPUs (AMD EPYC).", "Together these used 67 vCPU-minutes."]}}